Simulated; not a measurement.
{"formula": "Er2MoO6", "space_group": "C2/c", "property": "effective masses", "method": {"name": "r²SCAN without spin–orbit coupling or phonons, as the bare bands' conductivity masses, averaged over each edge's carriers at 300 K", "program": "Our DFT code and BoltzTraP2 26.3.1"}, "notes": ["A carrier's mass is the harmonic mean over directions.", "The distance to the next band is the least at one k-point, among the states within 0.1 eV of the edge.", "Real 4f levels, which are left out, can lie within the gap, and then take the place of a band edge.", "Values are capped at 50 mₑ. A heavier mass is only rough, and the interpolation's noise can make it far too light.", "Coordinates of k are in the reciprocal axes of the conventional cell.", "The remaining notes are on the crystal's structure and ground state.", "Er is calculated as trivalent, with its 4f electrons held in the core, so their moment and levels are left out. Its PAW file is pslibrary's, regenerated with an added f projector that was set by agreement with VASP.", "The gap in r²SCAN is usually too narrow, but the 4f levels that are left out, above all Pr's and Tb's, can really lie inside a wide gap, and make the real one narrower still."], "caution": "Some of these results are doubtful; see the notes after them.", "structure": {"cell": {"a": 16.235, "b": 10.911, "c": 5.29, "beta": 108.41}, "sites": [["Er", "4e", 0, 0.1067, 0.25], ["Er", "4e", 0, 0.6365, 0.25], ["Er", "8f", 0.1671, 0.1164, 0.8778], ["Mo", "8f", 0.1548, 0.3598, 0.4379], ["O", "8f", 0.0718, 0.2348, 0.582], ["O", "8f", 0.0796, 0.4694, 0.4869], ["O", "8f", 0.0913, 0.0189, 0.0789], ["O", "8f", 0.1057, 0.2798, 0.1279], ["O", "8f", 0.2285, 0.2959, 0.7431], ["O", "8f", 0.237, 0.4488, 0.3621]], "relaxed_in": "r²SCAN", "starting_structure": "a measured one from the Crystallography Open Database"}, "values": {"electron_mass_mₑ": 10, "electron_masses_by_direction_mₑ": {"at 4° from c": 4.1, "at 4° from the normal to the bc plane": 28, "along b": 46}, "electron_density_of_states_mass_mₑ": 9.0, "effective_density_of_conduction_states_at_300_K_per_cm3": 6.8e+20, "conduction_bottom_at": "zone-boundary point k = (1, 0, 0)", "distance_to_the_next_conduction_band_eV": 0.0, "hole_mass_mₑ": 2.2, "hole_masses_by_direction_mₑ": {"along c": 0.75, "normal to the bc plane": "over 50", "along b": "over 50"}, "hole_density_of_states_mass_mₑ": 5.8, "effective_density_of_valence_states_at_300_K_per_cm3": 3.5e+20, "valence_top_at": "Γ", "distance_to_the_next_valence_band_eV": 0.31}, "ground_state": {"method": "r²SCAN", "program": "our DFT code", "energy_above_hull_meV_per_atom": 0, "magnetic_order_without_4f_moments": "none"}, "notes_on_the_results": {"notes": ["The valence band comes within 0.02 eV of its top at the zone-boundary point k = (1, 0, 0) too.", "Holes, whose edge lies at Γ: 0.75 mₑ along c, 170 normal to the bc plane and 230 along b, with a harmonic mean of 2.25. Their band comes within 0.02 eV of that edge at the zone-boundary point k = (1, 0, 0), where the gap counts as direct. Their density-of-states mass, with all bands and valleys, is 5.83 mₑ. At the edge's own wavevector, the next band lies 0.32 eV lower. Among the states within 0.1 eV of the edge, that vertical distance falls to about 0.31 eV."], "on_the_method": {"known_error": "We have no test on bands as narrow as its electrons', whose masses depend strongly on the functional, and whose real carriers often hop as small polarons."}}, "run_times": {"this_property": ["Our DFT code, r²SCAN single point with band energies, 5 runs (36 atoms, 30 k-points): from 16 s (bands at 42 k-points) to 97 s (bands at 320 k-points) on 16 vCPUs (AMD EPYC), summing to 5.0 min.", "BoltzTraP2, band interpolation and Boltzmann transport (36 atoms, 8 bands, 547 irreducible k-points): 6 s on 4 vCPUs (AMD EPYC).", "Together these used 81 vCPU-minutes."]}}